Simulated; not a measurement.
{"material": "CuAu(101) on LiTaO₃(10−10) (lithium niobate structure)", "family": "metal films on oxides and halides", "design": {"metal": "CuAu(101)", "substrate": "LiTaO3(10-10)"}, "interface": "CuAu(101) on LiTaO₃(10−10) (lithium niobate structure)", "metal_structure": "L1₀", "model": "A clean film on a clean face, at 0 K. It is strained to a common cell with at least six of its atoms to a layer, and never to a smaller one or a multiple of that, even where the two lattices match, so it usually meets the face at many different sites. The work of adhesion is the work to part them, or twice the metal's surface energy if that is less. The contact angle follows from it by the Young–Dupré equation.", "method": "r²SCAN+rVV10 with PAW at 450 eV, in the DFT code. The learned potential PET-MAD searched for the face's reconstruction and the film's placing, and DFT relaxed the lowest that it found, with the ceramic's lower half held and the film's outer layers rigid. There is no dipole correction. Each material's crystal and surface energy, and an insulator's band edges, were calculated once beforehand, and aren't among this design's timed runs.", "check_against_measurements": {"summary": "The work of adhesion was compared with published wetting, mostly read at second hand (Harding 1970, Ogino 1973, Li 1992, Gladkikh 2015, and others). Nearly all is of liquid drops, whose works were divided by 0.78, the median ratio of the liquids' measured tensions to the calculated surface energies. On 46 pairs, changes were 0.73 J/m² off, against 0.84 for predicting none, but changes of substrate alone were no better than predicting none, and Fe, Co and Ni on silica came out about 1 J/m² too low. So the least change is supported only for a change of metal. A single contact angle, fitted to all pairs, does better, at 0.60. Pairs that reacted in the laboratory were left out, though some are allowed here, such as Ti on MgO. The angle was not scored, and the height and the barrier are unchecked. Three pairs that were found later, on Y₂O₃ and BaTiO₃, were missed by 0.4 to 0.6 J/m², and leave those figures nearly as they are. Only 16 of the listed crystals were compared, so the rest are unchecked, as are films of Sb, Bi and compounds.", "properties": {"work of adhesion": {"bar": "missed, with an error in a change of 0.73 J/m² where at most 0.45 was allowed, and 73% of signs right where 80% were needed", "least_change_taken_as_resolved": "0.8 J/m²"}}, "failed": {"a work of adhesion's change between two substrates": "an error in a change of 0.68 J/m², against a bar of 0.45 and 0.60 for predicting no change"}}, "warnings": ["There is no Hubbard U, and no spin unless the metal is a magnet, so electrons that pass to the oxide's cations are poorly described.", "The film is perfectly ordered, and none of its elements is let gather at a face. Its contact angle is only formal."], "work_of_adhesion_J_per_m2": 0.73, "work_to_part_J_per_m2": 0.73, "work_to_part_before_sides_relax_J_per_m2": 1.22, "work_to_part_by_PET_MAD_J_per_m2": 0.29, "given_back_as_sides_relax_J_per_m2": {"film": 0.12, "ceramic": 0.37}, "contact_angle_degrees": 119, "metal_surface_energy_J_per_m2": 1.41, "ceramic_surface_energy_mean_of_both_faces_J_per_m2": 1.66, "first_layer_above_highest_ceramic_atom_angstrom": 1.84, "first_layer_to_nearest_ceramic_atom": {"Au–O": {"least_angstrom": 2.62, "mean_angstrom": 2.98, "film_atoms": 11, "film_atoms_near_the_least": 4, "near_means_within_angstrom": 0.35}, "Au–Li": {"least_angstrom": 2.68, "mean_angstrom": 3.52, "film_atoms": 11, "film_atoms_near_the_least": 4, "near_means_within_angstrom": 0.35}, "Au–Ta": {"least_angstrom": 2.77, "mean_angstrom": 3.7, "film_atoms": 11, "film_atoms_near_the_least": 3, "near_means_within_angstrom": 0.35}, "Cu–O": {"least_angstrom": 2.01, "mean_angstrom": 2.48, "film_atoms": 11, "film_atoms_near_the_least": 7, "near_means_within_angstrom": 0.35}, "Cu–Li": {"least_angstrom": 2.77, "mean_angstrom": 3.29, "film_atoms": 11, "film_atoms_near_the_least": 7, "near_means_within_angstrom": 0.35}, "Cu–Ta": {"least_angstrom": 2.96, "mean_angstrom": 3.38, "film_atoms": 11, "film_atoms_near_the_least": 4, "near_means_within_angstrom": 0.35}}, "in_the_top_angstrom_of_a_cell_of_the_bare_face": "4 O and 2 Li", "area_angstrom2": 140.8, "film_principal_strains": [0.0395, -0.0458], "angle_as_laid_between_film_shortest_in_plane_bond_and_face_shortest_repeat_degrees": 0.0, "k_mesh": [5, 1, 1], "electron_barrier_with_HSE06_edges_eV": 1.69, "ceramic_HSE06_gap_on_its_mesh_eV": 5.48, "barrier_range_over_the_middle_atoms_eV": 1.21, "barrier_definition": "The bulk's HSE06 conduction edge, lined up on the electrostatic potential at the slab's middle atoms, less the slab's r²SCAN+rVV10 Fermi level. The range is the span of those atoms' line-ups. That span is between single sites of a thin, relaxed slab, and isn't the mean's error. In 173 test designs the innermost atoms alone moved the mean by at most about 0.25 eV.", "bulk_HSE06_and_r2SCAN_edges_seconds_on_16_CPUs": 25, "crystals": ["LiTaO₃ is indexed in R3c, with a = 5.116 Å, c = 13.763 Å, as DFT relaxed it. It started from the Crystallography Open Database's entry 2101846, which PET-MAD relaxed first.", "CuAu is indexed in P4/mmm, with a = 2.845 Å, c = 3.533 Å, as DFT relaxed it. It started from the Crystallography Open Database's entry 9004223, which PET-MAD relaxed first."], "structure_relaxed_by_PET_MAD": {"cell_angstrom": [[-1.782, 4.795, 0.0], [-25.801, -9.59, 0.0], [0.0, 0.0, 28.634]], "elements": ["O", "O", "O", "O", "O", "O", "O", "O", "Li", "Li", "Li", "Li", "Ta", "Ta", "Ta", "Ta", "O", "O", "O", "O", "O", "O", "O", "O", "O", "O", "O", "O", "Li", "Li", "Li", "Li", "Ta", "Ta", "Ta", "Ta", "O", "O", "O", "O", "O", "O", "O", "O", "O", "O", "O", "O", "Li", "Li", "Li", "Li", "Ta", "Ta", "Ta", "Ta", "O", "O", "O", "O", "O", "O", "O", "O", "O", "O", "O", "O", "Li", "Li", "Li", "Li", "Ta", "Ta", "Ta", "Ta", "O", "O", "O", "O", "O", "O", "O", "O", "O", "O", "O", "O", "Li", "Li", "Li", "Li", "Ta", "Ta", "Ta", "Ta", "O", "O", "O", "O", "O", "O", "O", "O", "O", "O", "O", "O", "Li", "Li", "Li", "Li", "Ta", "Ta", "Ta", "Ta", "O", "O", "O", "O", "Cu", "Cu", "Cu", "Cu", "Cu", "Cu", "Cu", "Cu", "Cu", "Cu", "Cu", "Au", "Au", "Au", "Au", "Au", "Au", "Au", "Au", "Au", "Au", "Au", "Cu", "Cu", "Cu", "Cu", "Cu", "Cu", "Cu", "Cu", "Cu", "Cu", "Cu", "Au", "Au", "Au", "Au", "Au", "Au", "Au", "Au", "Au", "Au", "Au", "Cu", "Cu", "Cu", "Cu", "Cu", "Cu", "Cu", "Cu", "Cu", "Cu", "Cu", "Au", "Au", "Au", "Au", "Au", "Au", "Au", "Au", "Au", "Au", "Au", "Cu", "Cu", "Cu", "Cu", "Cu", "Cu", "Cu", "Cu", "Cu", "Cu", "Cu", "Au", "Au", "Au", "Au", "Au", "Au", "Au", "Au", "Au", "Au", "Au"], "positions_angstrom": [[-14.288, -0.324, 5.5], [-27.188, -5.12, 5.5], [-6.363, -1.895, 5.5], [-19.264, -6.69, 5.5], [-5.072, 1.772, 6.428], [-17.973, -3.023, 6.428], [-10.917, -2.257, 6.429], [-23.818, -7.052, 6.429], [-4.537, -1.643, 6.149], [-17.438, -6.438, 6.149], [-12.741, 0.679, 6.149], [-25.642, -4.116, 6.149], [-8.908, 1.935, 6.781], [-21.809, -2.86, 6.781], [-0.813, -0.092, 6.781], [-13.714, -4.887, 6.781], [-9.426, 0.166, 6.499], [-22.327, -4.629, 6.499], [-2.361, 0.91, 6.499], [-15.262, -3.885, 6.499], [-8.408, -1.944, 7.792], [-21.309, -6.739, 7.792], [-2.968, 3.173, 7.793], [-15.869, -1.622, 7.793], [-12.737, -3.861, 8.012], [-25.638, -8.656, 8.012], [-7.499, 1.798, 8.012], [-20.4, -2.998, 8.012], [-1.18, 2.362, 8.211], [-14.081, -2.434, 8.211], [-7.583, -0.162, 8.21], [-20.484, -4.957, 8.21], [-3.961, 1.321, 7.727], [-16.862, -3.474, 7.727], [-10.369, -1.19, 7.727], [-23.27, -5.986, 7.727], [-4.291, -0.567, 7.999], [-17.191, -5.362, 7.999], [-11.852, 0.025, 8.0], [-24.752, -4.77, 8.0], [-5.011, 1.967, 9.244], [-17.911, -2.828, 9.244], [-10.742, -2.364, 9.244], [-23.642, -7.16, 9.244], [-9.138, 0.026, 9.415], [-22.039, -4.769, 9.415], [-2.234, 1.204, 9.415], [-15.135, -3.591, 9.415], [-8.635, -3.21, 9.463], [-21.536, -8.005, 9.463], [-2.185, -0.812, 9.463], [-15.085, -5.607, 9.463], [-13.212, 0.546, 9.463], [-26.113, -4.249, 9.463], [-4.98, -1.851, 9.463], [-17.88, -6.646, 9.463], [-13.529, -1.327, 9.662], [-26.43, -6.122, 9.662], [-6.443, -0.639, 9.662], [-19.344, -5.434, 9.662], [-12.718, -3.658, 10.81], [-25.605, -8.434, 10.782], [-7.302, 1.637, 10.774], [-20.257, -3.147, 10.802], [-3.97, -0.8, 10.808], [-16.864, -5.632, 10.839], [-11.792, 0.428, 10.805], [-24.667, -4.369, 10.872], [-5.181, 0.785, 10.745], [-17.985, -4.011, 10.714], [-11.461, -1.475, 10.737], [-24.599, -6.388, 10.757], [-8.051, -0.241, 10.876], [-20.97, -5.044, 10.879], [-1.634, 2.14, 10.874], [-14.443, -2.705, 10.872], [-8.432, -2.121, 11.045], [-21.331, -6.928, 11.174], [-3.101, 3.342, 11.08], [-15.979, -1.505, 11.107], [-9.27, 0.378, 12.264], [-22.152, -4.441, 12.324], [-2.138, 0.908, 12.278], [-15.041, -3.929, 12.303], [-13.64, -1.534, 12.536], [-26.418, -6.21, 12.332], [-6.591, -0.577, 12.455], [-19.436, -5.399, 12.309], [-1.985, 4.76, 12.449], [-14.717, 0.066, 12.923], [-6.569, -2.501, 12.968], [-19.485, -7.309, 12.4], [-4.559, 3.812, 12.505], [-17.307, -1.048, 12.47], [-9.154, -3.352, 12.469], [-22.102, -8.214, 12.541], [-5.2, 1.89, 12.585], [-17.914, -2.999, 12.509], [-10.886, -2.277, 12.472], [-23.834, -7.202, 12.63], [-4.144, -0.445, 13.759], [-17.011, -5.53, 13.763], [-11.628, 0.119, 13.726], [-24.643, -4.668, 13.894], [-8.431, -2.261, 13.746], [-21.318, -7.171, 13.893], [-3.222, 3.488, 13.715], [-16.103, -1.253, 13.888], [-8.707, -0.413, 13.946], [-21.434, -5.244, 13.981], [-2.293, 1.892, 13.962], [-14.922, -2.81, 13.907], [-12.19, -1.732, 13.661], [-25.194, -6.499, 13.682], [-5.821, 0.554, 13.693], [-18.5, -4.415, 13.545], [-12.724, -3.413, 14.341], [-26.271, -7.77, 14.514], [-7.497, 1.146, 14.377], [-19.995, -4.058, 14.585], [-6.244, 2.938, 16.496], [-30.256, -4.503, 16.567], [-8.115, 1.001, 16.307], [-13.826, 1.457, 16.235], [-12.042, 3.49, 16.457], [-15.952, -0.901, 15.952], [-19.467, 1.988, 16.491], [-23.107, -2.441, 15.958], [-21.337, -0.043, 16.411], [-24.899, -4.719, 16.203], [-28.395, -2.292, 16.399], [-9.196, 3.326, 16.491], [-7.133, 5.312, 16.459], [-11.02, 1.137, 16.475], [-16.641, 1.616, 16.583], [-14.799, 3.825, 16.424], [-18.561, -0.395, 16.485], [-20.487, -2.449, 16.578], [-25.713, -2.302, 16.446], [-24.051, -0.039, 16.597], [-27.558, -4.716, 16.521], [-29.388, -6.896, 16.434], [-8.319, 4.446, 18.7], [-32.255, -2.966, 18.692], [-10.197, 2.273, 18.707], [-15.651, 2.725, 18.744], [-12.015, 0.064, 18.685], [-17.605, 0.58, 18.763], [-19.4, -1.562, 18.734], [-24.967, -1.158, 18.774], [-23.072, 1.057, 18.756], [-26.751, -3.381, 18.683], [-28.64, -5.616, 18.696], [-7.414, 2.034, 18.677], [-31.352, -5.379, 18.755], [-11.029, 4.681, 18.605], [-14.765, 0.307, 18.5], [-12.928, 2.438, 18.663], [-18.381, 3.022, 18.628], [-20.321, 0.815, 18.702], [-24.022, -3.539, 18.564], [-22.224, -1.365, 18.591], [-27.606, -0.98, 18.629], [-29.43, -3.19, 18.7], [-6.251, 2.95, 20.918], [-30.193, -4.461, 20.918], [-9.892, 5.565, 20.918], [-13.612, 1.206, 20.918], [-11.752, 3.386, 20.918], [-15.471, -0.974, 20.918], [-19.113, 1.642, 20.918], [-22.832, -2.717, 20.918], [-20.972, -0.538, 20.918], [-26.474, -0.102, 20.918], [-28.333, -2.282, 20.918], [-9.001, 3.168, 20.918], [-7.142, 5.347, 20.918], [-10.861, 0.988, 20.918], [-16.362, 1.424, 20.918], [-14.503, 3.603, 20.918], [-18.222, -0.756, 20.918], [-21.864, 1.86, 20.918], [-25.582, -2.5, 20.918], [-23.723, -0.32, 20.918], [-27.442, -4.679, 20.918], [-31.084, -2.064, 20.918], [-7.684, 3.979, 23.134], [-31.625, -3.432, 23.134], [-9.543, 1.799, 23.134], [-15.044, 2.235, 23.134], [-13.185, 4.414, 23.134], [-16.904, 0.055, 23.134], [-18.763, -2.124, 23.134], [-24.265, -1.688, 23.134], [-22.405, 0.491, 23.134], [-26.124, -3.868, 23.134], [-29.766, -1.252, 23.134], [-8.575, 6.376, 23.134], [-30.734, -5.83, 23.134], [-10.434, 4.196, 23.134], [-14.153, -0.163, 23.134], [-12.294, 2.017, 23.134], [-17.795, 2.453, 23.134], [-19.654, 0.273, 23.134], [-23.374, -4.086, 23.134], [-21.514, -1.906, 23.134], [-27.015, -1.47, 23.134], [-28.875, -3.65, 23.134]]}, "structure_relaxed_by_DFT": {"cell_angstrom": [[-1.782, 4.795, 0.0], [-25.801, -9.59, 0.0], [0.0, 0.0, 28.634]], "elements": ["O", "O", "O", "O", "O", "O", "O", "O", "Li", "Li", "Li", "Li", "Ta", "Ta", "Ta", "Ta", "O", "O", "O", "O", "O", "O", "O", "O", "O", "O", "O", "O", "Li", "Li", "Li", "Li", "Ta", "Ta", "Ta", "Ta", "O", "O", "O", "O", "O", "O", "O", "O", "O", "O", "O", "O", "Li", "Li", "Li", "Li", "Ta", "Ta", "Ta", "Ta", "O", "O", "O", "O", "O", "O", "O", "O", "O", "O", "O", "O", "Li", "Li", "Li", "Li", "Ta", "Ta", "Ta", "Ta", "O", "O", "O", "O", "O", "O", "O", "O", "O", "O", "O", "O", "Li", "Li", "Li", "Li", "Ta", "Ta", "Ta", "Ta", "O", "O", "O", "O", "O", "O", "O", "O", "O", "O", "O", "O", "Li", "Li", "Li", "Li", "Ta", "Ta", "Ta", "Ta", "O", "O", "O", "O", "Cu", "Cu", "Cu", "Cu", "Cu", "Cu", "Cu", "Cu", "Cu", "Cu", "Cu", "Au", "Au", "Au", "Au", "Au", "Au", "Au", "Au", "Au", "Au", "Au", "Cu", "Cu", "Cu", "Cu", "Cu", "Cu", "Cu", "Cu", "Cu", "Cu", "Cu", "Au", "Au", "Au", "Au", "Au", "Au", "Au", "Au", "Au", "Au", "Au", "Cu", "Cu", "Cu", "Cu", "Cu", "Cu", "Cu", "Cu", "Cu", "Cu", "Cu", "Au", "Au", "Au", "Au", "Au", "Au", "Au", "Au", "Au", "Au", "Au", "Cu", "Cu", "Cu", "Cu", "Cu", "Cu", "Cu", "Cu", "Cu", "Cu", "Cu", "Au", "Au", "Au", "Au", "Au", "Au", "Au", "Au", "Au", "Au", "Au"], "positions_angstrom": [[-14.288, -0.324, 5.5], [-27.188, -5.12, 5.5], [-6.363, -1.895, 5.5], [-19.264, -6.69, 5.5], [-5.072, 1.772, 6.428], [-17.973, -3.023, 6.428], [-10.917, -2.257, 6.429], [-23.818, -7.052, 6.429], [-4.537, -1.643, 6.149], [-17.438, -6.438, 6.149], [-12.741, 0.679, 6.149], [-25.642, -4.116, 6.149], [-8.908, 1.935, 6.781], [-21.809, -2.86, 6.781], [-0.813, -0.092, 6.781], [-13.714, -4.887, 6.781], [-9.426, 0.166, 6.499], [-22.327, -4.629, 6.499], [-2.361, 0.91, 6.499], [-15.262, -3.885, 6.499], [-8.408, -1.944, 7.792], [-21.309, -6.739, 7.792], [-2.968, 3.173, 7.793], [-15.869, -1.622, 7.793], [-12.737, -3.861, 8.012], [-25.638, -8.656, 8.012], [-7.499, 1.798, 8.012], [-20.4, -2.998, 8.012], [-1.18, 2.362, 8.211], [-14.081, -2.434, 8.211], [-7.583, -0.162, 8.21], [-20.484, -4.957, 8.21], [-3.961, 1.321, 7.727], [-16.862, -3.474, 7.727], [-10.369, -1.19, 7.727], [-23.27, -5.986, 7.727], [-4.291, -0.567, 7.999], [-17.191, -5.362, 7.999], [-11.852, 0.025, 8.0], [-24.752, -4.77, 8.0], [-5.011, 1.967, 9.244], [-17.911, -2.828, 9.244], [-10.742, -2.364, 9.244], [-23.642, -7.16, 9.244], [-9.138, 0.026, 9.415], [-22.039, -4.769, 9.415], [-2.234, 1.204, 9.415], [-15.135, -3.591, 9.415], [-8.635, -3.21, 9.463], [-21.536, -8.005, 9.463], [-2.185, -0.812, 9.463], [-15.085, -5.607, 9.463], [-13.212, 0.546, 9.463], [-26.113, -4.249, 9.463], [-4.98, -1.851, 9.463], [-17.88, -6.646, 9.463], [-13.529, -1.327, 9.662], [-26.43, -6.122, 9.662], [-6.443, -0.639, 9.662], [-19.344, -5.434, 9.662], [-12.717, -3.66, 10.802], [-25.606, -8.426, 10.776], [-7.295, 1.634, 10.772], [-20.252, -3.143, 10.798], [-3.971, -0.8, 10.796], [-16.851, -5.627, 10.804], [-11.784, 0.433, 10.782], [-24.66, -4.364, 10.844], [-5.165, 0.792, 10.758], [-17.988, -4.021, 10.729], [-11.416, -1.456, 10.753], [-24.597, -6.39, 10.78], [-8.051, -0.253, 10.882], [-20.967, -5.054, 10.885], [-1.643, 2.153, 10.88], [-14.454, -2.7, 10.879], [-8.416, -2.13, 11.026], [-21.324, -6.935, 11.142], [-3.106, 3.353, 11.062], [-15.98, -1.504, 11.086], [-9.281, 0.363, 12.245], [-22.163, -4.461, 12.305], [-2.175, 0.92, 12.261], [-15.055, -3.934, 12.285], [-13.661, -1.555, 12.543], [-26.415, -6.209, 12.325], [-6.602, -0.568, 12.456], [-19.431, -5.375, 12.31], [-1.972, 4.79, 12.524], [-14.712, 0.066, 12.858], [-6.555, -2.492, 12.896], [-19.456, -7.304, 12.484], [-4.56, 3.809, 12.507], [-17.323, -1.061, 12.467], [-9.167, -3.348, 12.477], [-22.106, -8.212, 12.528], [-5.149, 1.881, 12.582], [-17.881, -3.024, 12.51], [-10.87, -2.26, 12.475], [-23.821, -7.184, 12.625], [-4.157, -0.484, 13.75], [-17.055, -5.612, 13.69], [-11.656, 0.124, 13.688], [-24.655, -4.666, 13.841], [-8.395, -2.266, 13.719], [-21.265, -7.171, 13.841], [-3.189, 3.536, 13.683], [-16.104, -1.231, 13.86], [-8.671, -0.409, 13.91], [-21.47, -5.257, 13.959], [-2.321, 1.898, 13.941], [-14.927, -2.79, 13.877], [-12.2, -1.75, 13.671], [-25.196, -6.522, 13.689], [-5.822, 0.567, 13.696], [-18.502, -4.403, 13.578], [-12.73, -3.445, 14.282], [-26.277, -7.842, 14.428], [-7.496, 1.216, 14.303], [-20.067, -4.023, 14.503], [-6.247, 2.961, 16.391], [-30.258, -4.508, 16.471], [-8.151, 1.056, 16.201], [-13.805, 1.441, 16.156], [-12.08, 3.502, 16.354], [-15.968, -0.815, 15.902], [-19.493, 2.026, 16.365], [-23.119, -2.429, 15.914], [-21.363, -0.03, 16.302], [-24.928, -4.743, 16.159], [-28.41, -2.331, 16.309], [-9.273, 3.365, 16.483], [-7.182, 5.324, 16.434], [-11.058, 1.152, 16.443], [-16.732, 1.666, 16.537], [-14.814, 3.796, 16.386], [-18.63, -0.36, 16.418], [-20.507, -2.442, 16.55], [-25.731, -2.304, 16.386], [-24.078, -0.033, 16.552], [-27.57, -4.747, 16.472], [-29.407, -6.911, 16.387], [-8.414, 4.54, 18.667], [-32.363, -2.906, 18.643], [-10.318, 2.345, 18.667], [-15.765, 2.798, 18.691], [-12.133, 0.12, 18.643], [-17.704, 0.663, 18.714], [-19.481, -1.494, 18.688], [-25.04, -1.124, 18.718], [-23.167, 1.108, 18.704], [-26.814, -3.34, 18.619], [-28.741, -5.566, 18.63], [-7.511, 2.124, 18.568], [-31.427, -5.318, 18.654], [-11.113, 4.759, 18.489], [-14.86, 0.376, 18.384], [-13.015, 2.499, 18.575], [-18.487, 3.1, 18.52], [-20.394, 0.884, 18.59], [-24.078, -3.501, 18.476], [-22.279, -1.302, 18.498], [-27.672, -0.948, 18.549], [-29.502, -3.141, 18.602], [-6.217, 2.907, 20.816], [-30.159, -4.504, 20.816], [-9.859, 5.523, 20.816], [-13.578, 1.164, 20.816], [-11.719, 3.343, 20.816], [-15.438, -1.016, 20.816], [-19.08, 1.599, 20.816], [-22.798, -2.76, 20.816], [-20.939, -0.58, 20.816], [-26.44, -0.144, 20.816], [-28.3, -2.324, 20.816], [-8.968, 3.125, 20.816], [-7.109, 5.305, 20.816], [-10.828, 0.946, 20.816], [-16.329, 1.381, 20.816], [-14.469, 3.561, 20.816], [-18.188, -0.798, 20.816], [-21.83, 1.817, 20.816], [-25.549, -2.542, 20.816], [-23.69, -0.362, 20.816], [-27.409, -4.722, 20.816], [-31.05, -2.106, 20.816], [-7.65, 3.936, 23.032], [-31.592, -3.474, 23.032], [-9.51, 1.757, 23.032], [-15.011, 2.192, 23.032], [-13.152, 4.372, 23.032], [-16.87, 0.013, 23.032], [-18.73, -2.167, 23.032], [-24.231, -1.731, 23.032], [-22.372, 0.449, 23.032], [-26.091, -3.91, 23.032], [-29.733, -1.295, 23.032], [-8.541, 6.334, 23.032], [-30.701, -5.872, 23.032], [-10.401, 4.154, 23.032], [-14.12, -0.205, 23.032], [-12.26, 1.974, 23.032], [-17.762, 2.41, 23.032], [-19.621, 0.231, 23.032], [-23.34, -4.128, 23.032], [-21.481, -1.949, 23.032], [-26.982, -1.513, 23.032], [-28.842, -3.692, 23.032]]}, "run_times": ["search of a film's placings with PET-MAD (208 atoms): 282 s on 16 vCPUs (AMD EPYC).", "r²SCAN+rVV10 relaxation of a slab, 5 runs (88 to 208 atoms): 149 to 1,193 s each on 16 vCPUs (AMD EPYC, Intel Xeon).", "r²SCAN+rVV10 levels of a slab (208 atoms): 285 s on 16 vCPUs (AMD EPYC)."]}